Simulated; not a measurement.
{"formula": "MgZr4S8", "space_group": "C2/m", "property": "optical response and colour of a metal", "method": {"name": "r²SCAN", "program": "dft", "known_error": "In our tests on 21 metals, its reflectance near 633 nm missed the measured one by 4 percentage points in the median, but by 19 to 28 in copper, TiN and AuAl₂, and in an earlier test by 38 in VN."}, "notes": ["The spectrum is that of independent particles, without local fields or spin–orbit coupling. The free electrons' damping isn't calculated, but taken as 0.1 eV. The transitions between bands are smeared by 0.1 eV, and their lifetimes, which would smooth peaks and dips, are left out.", "A reflectance is a flat surface's at normal incidence, and the colour is that of its mirror reflection in daylight. They and ε are means over polarisations. The film is free-standing and has that mean ε, and the sunlight is AM1.5G. The sphere is far smaller than the wavelength, and a value for a range is a mean over photon energy.", "The lowest plasmon is taken as the first energy at which ε₁ rises through zero with an ε₂ under 2, or under 5 if that zero is sharp. The strongest peak of energy loss can lie far higher."], "values": {"unscreened_plasma_energy_of_free_electrons_eV": 2.98, "least_unscreened_plasma_energy_over_polarisations_eV": 0.76, "polarisation_of_plasmon_and_onset": "in the direction in which the crystal conducts best", "lowest_plasmon_eV": 1.36, "interband_onset_eV": null, "width_of_clear_window_above_plasmon_eV": 0.9, "reflectance_percent": {"450 nm": 36, "550 nm": 28, "633 nm": 20, "650 nm": 19}, "permittivity_at_633_nm": {"ε1": 6.9, "ε2": 0.38}, "interband_ε2": {"0.5 eV": 2.0, "0.75 eV": 1.0, "1 eV": 0.44, "1.25 eV": 0.1, "1.5 eV": 0.11, "2 eV": 0.28, "3 eV": 6.2, "5 eV": 4.6}, "colour_CIELAB": {"L*": 59, "a*": -7, "b*": -11, "C*": 13}, "sunlight_absorbed_by_an_opaque_piece_percent": 67, "daylight_through_a_10_nm_film_percent": 70, "width_of_hyperbolic_range_eV": 0.93, "absorption_of_a_small_sphere_in_water_um2_per_um3": {"400 to 700 nm": 8.2, "700 to 1350 nm": 13}, "mean_interband_ε2_from_800_to_2500_nm": 0.57}, "structure": {"cell": {"a": 12.571, "b": 7.282, "c": 8.795, "beta": 134.94}, "sites": [["Mg", "2a", 0, 0, 0], ["Zr", "4h", 0, 0.2568, 0.5], ["Zr", "4i", 0.265, 0, 0.5256], ["S", "4i", 0.0277, 0, 0.7319], ["S", "4i", 0.4573, 0, 0.2517], ["S", "8j", 0.2112, 0.2409, 0.2547]], "relaxed_in": "r²SCAN", "starting_structure": "a calculated one from the Alexandria database"}, "ground_state": {"method": "r²SCAN", "program": "dft", "energy_above_hull_meV_per_atom": 19, "magnetic_order": "none"}, "notes_on_the_results": {"notes": ["The free electrons' plasma energy is 2.98 eV (3.7 along a, 3.5 along b and 0.8 perpendicular to the ab plane). The plasmon is given for light polarised in the direction in which the crystal conducts best. With the transitions between bands, the lowest plasmon lies at 1.36 eV, where that polarisation's ε₁ rises through zero and ε₂, with the free electrons' part, is 0.63.", "Up to 8 eV, the mean ε₂ of the transitions between bands has local peaks of 9.5 at 2.7 eV and 10 at 5.8 eV. For light polarised in the direction in which the crystal conducts best, the ε₂ of the transitions between bands is already over 1 at 0.3 eV, the lowest energy that is looked at, so no onset is given. But it falls under 1 higher up. Counting only energies below 5 eV, it stays there longest from 0.82 eV, and that stretch ends at 2.26 eV. It stays under 1 from the plasmon up to 2.26 eV, which is a clear window of 0.90 eV.", "At 633 nm, depending on the polarisation, the reflectance runs from 18 to 23%, a contrast of 5 points.", "Between 0.5 and 5 eV, a small sphere of it in water absorbs with its most prominent peak at 1.16 eV, where its cross-section for each volume is 76 μm² per μm³ and ε is −3.5 + 1.0i for the polarisation that absorbs most. The sphere's plasmon needs ε₁ near −3.5 and a small ε₂.", "From 0.38 eV to 1.31 eV the crystal is hyperbolic: ε₁ is negative for one polarisation and positive for another, and in both larger in size than ε₂. The loss matters least at 0.66 eV, where ε is −27 + 5.9i along a and 5.2 + 0.60i perpendicular to the ab plane. Its lower end is set by the positive ε₁, and just beyond it ε is 1.9 + 2.3i perpendicular to the ab plane. Its upper end is set by the negative ε₁, and just beyond it ε is −0.56 + 0.68i along a."]}, "run_times": {"this_property": ["r²SCAN single point with independent-particle optics (13 atoms, 6×6×6 k-mesh, 156 bands, k·p interpolation between the k-points): 40 s on 16 vCPUs (AMD EPYC)."]}}